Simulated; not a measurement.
{"formula": "C5H11N2O5P", "space_group": "P-1", "property": "effective masses", "method": {"name": "r²SCAN+rVV10 without spin–orbit coupling or phonons, as the bare bands' conductivity masses, averaged over each edge's carriers at 300 K", "program": "The DFT code and BoltzTraP2 26.3.1"}, "notes": ["A carrier's mass is the harmonic mean over directions.", "The distance to the next band is the least at one k-point, among the states within 0.1 eV of the edge.", "Values are capped at 50 mₑ. A heavier mass is only rough, and the interpolation's noise can make it far too light.", "Coordinates of k are in the reciprocal axes of the conventional cell.", "The remaining notes are on the crystal's structure and ground state.", "In a crystal of molecules, the gap in r²SCAN+rVV10 was typically 35 to 45% narrower than by G₀W₀ in our tests."], "values": {"electron_mass_mₑ": 5.6, "electron_masses_by_direction_mₑ": {"at 9° from a": 3.2, "at 12° from the normal to the ac plane": 5.2, "at 2° from the normal to the ab plane": 43}, "electron_density_of_states_mass_mₑ": 5.5, "effective_density_of_conduction_states_at_300_K_per_cm3": 3.2e+20, "conduction_bottom_at": "zone-boundary point k = (0.5, 0, 0.5)", "distance_to_the_next_conduction_band_eV": 0.14, "hole_mass_mₑ": 5.1, "hole_masses_by_direction_mₑ": {"at 6° from a": 2.7, "at 9° from the normal to the ac plane": 4.7, "normal to the ab plane": "over 50"}, "hole_density_of_states_mass_mₑ": 6.3, "effective_density_of_valence_states_at_300_K_per_cm3": 4e+20, "valence_top_at": "zone-boundary point k = (0.5, 0.5, 0)", "distance_to_the_next_valence_band_eV": 0.27}, "structure": {"cell": {"a": 7.135, "b": 7.724, "c": 8.795, "alpha": 78.44, "beta": 72.47, "gamma": 68.8}, "sites": [["C", "2i", 0.0648, 0.1968, 0.0308], ["C", "2i", 0.1819, 0.0261, 0.0859], ["C", "2i", 0.2543, 0.1489, 0.7648], ["C", "2i", 0.3419, 0.9078, 0.9761], ["C", "2i", 0.3758, 0.9763, 0.8117], ["H", "2i", 0.0024, 0.3823, 0.8326], ["H", "2i", 0.0616, 0.7096, 0.8901], ["H", "2i", 0.1264, 0.3534, 0.3149], ["H", "2i", 0.1506, 0.982, 0.2133], ["H", "2i", 0.1725, 1.025, 0.4862], ["H", "2i", 0.2434, 0.4979, 0.2881], ["H", "2i", 0.2725, 0.207, 0.6408], ["H", "2i", 0.4222, 0.5171, 0.6495], ["H", "2i", 0.434, 0.6953, 0.1439], ["H", "2i", 0.4183, 0.3356, 0.056], ["H", "2i", 0.496, 0.8925, 0.7225], ["P", "2i", 0.2205, 0.7241, 0.5074], ["O", "2i", 0.0114, 0.2203, 0.4694], ["O", "2i", 0.1899, 0.4358, 0.2311], ["O", "2i", 0.2733, 0.6022, 0.6651], ["O", "2i", 0.2875, 0.9013, 0.4893], ["O", "2i", 0.3516, 0.6132, 0.3654], ["N", "2i", 0.1011, 0.2564, 0.8729], ["N", "2i", 0.4558, 0.7376, 0.0246]], "relaxed_in": "r²SCAN+rVV10", "starting_structure": "a measured one from the Crystallography Open Database"}, "ground_state": {"method": "r²SCAN+rVV10", "program": "dft", "energy_above_hull_meV_per_atom": 112, "magnetic_order": "none"}, "notes_on_the_results": {"notes": ["Holes, whose edge lies at the zone-boundary point k = (0.5, 0.5, 0): 2.73 mₑ at 6° from a, 4.66 at 9° from the normal to the ac plane and 370 normal to the ab plane, with a harmonic mean of 5.15. Their density-of-states mass, with all bands and valleys, is 6.29 mₑ. At the edge's own wavevector, the next band lies 0.45 eV lower. Among the states within 0.1 eV of the edge, that vertical distance falls to about 0.27 eV."], "on_the_method": {"known_error": "We have no test on crystals of molecules or on bands as narrow as its electrons' and holes', whose masses depend strongly on the functional, and whose real carriers often hop as small polarons."}}, "run_times": {"this_property": ["r²SCAN+rVV10 single point with band energies, 5 runs (48 atoms, 36 k-points): from 9 s (bands at 20 k-points) to 31 s (bands at 320 k-points) on 16 vCPUs (AMD EPYC), summing to 1.8 min.", "BoltzTraP2, band interpolation and Boltzmann transport (48 atoms, 5 bands, 342 irreducible k-points): 4 s on 4 vCPUs (AMD EPYC).", "Together these used 29 vCPU-minutes."]}}